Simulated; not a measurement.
{"formula": "Sr2EuRuO6", "space_group": "P2_1/c", "property": "lattice thermal conductivity", "of": {"temperature_K": 300}, "method": {"name": "the phonons' Boltzmann equation with three-phonon, four-phonon and isotope scattering but none by spins, and wave-like tunnelling between branches, on forces from r²SCAN", "program": "The DFT code, phono3py 4.13 and FourPhonon 1.3, with our own scripts for the force constants", "known_error": "In our test of r²SCAN near 300 K on 44 crystals that are bonded in three dimensions, it lay typically 13% above single crystals' measured values and 50% above polycrystals', and one in ten was off by a factor of 2. None of those was a metal or a magnet, or held hydrogen."}, "notes": ["The crystal is taken as perfectly ordered, and any mixing of its elements on one kind of site, as in a solid solution, would usually lower the conductivity, and greatly if their masses differ widely.", "The conductivity is a mean over directions, for the perfect lattice as it is at 0 K, whether or not that survives to this temperature.", "The force constants were fitted to the forces in 70 randomly displaced supercells, with Born charges found by perturbation theory with PBEsol+U, on the crystal as relaxed in that, with a U of 8.8 eV on Eu and 3.5 eV on Ru.", "The forces are those of the antiferromagnetic state that was calculated, at 0 K. Heat that the spins carry is left out, and so is their scattering of phonons. That scattering would lower the lattice's part, above all where the spins are disordered. In our test at 300 K, MnF₂, MnO and MnTe, and NiO and Fe₂O₃ with a U, came out at 0.7 to 1.4 times their measured conductivities, but Cr₂O₃ at 3.4 times.", "The strongest bonds set the cubic forces' share, which says little of a loosely held atom.", "The carriers' medians are weighted by the heat that each mode carries, and that of the free path needn't be the product of the other two. These medians follow whichever modes still carry the heat, so more scattering can raise them.", "Branches are counted from the lowest at each wavevector.", "The phonons' mesh has 315 wavevectors, and a listed mode's share of the heat is that of all its equivalent wavevectors together. The modes nearest Γ also stand for the longer waves that the mesh misses, so their shares, and those of the lowest frequencies, depend on the mesh.", "Tunnelling between branches is in the conductivity, and is left out of the shares of the heat and of the medians.", "An element's sites are numbered in the order in which the structure lists them.", "The heat capacity and the diffusivity too are the vibrations' alone.", "Wavevectors q are in the reciprocal axes of the conventional cell.", "The remaining notes are on the crystal's structure and ground state.", "r²SCAN puts Eu's filled 4f levels too high, which narrows the gap of a compound of divalent Eu or closes it, and its volume can be 5% too small. It also binds trivalent Eu too weakly, by about 0.6 eV for each Eu atom beyond its usual error, in our test against measurement.", "Beside the open 4f shell of trivalent Ce, Eu or Yb, the gap in r²SCAN usually opens at the 4f levels, and was 4 to 8 times too narrow in our tests on five oxides.", "r²SCAN can choose the wrong magnetic order, or give one to a crystal that really has none."], "caution": "The crystal's structure or ground state is in some doubt; see the notes after the results.", "structure": {"cell": {"a": 5.786, "b": 5.887, "c": 9.987, "beta": 124.62}, "sites": [["Sr", "4e", 0.2614, 0.0408, 0.7508], ["Eu", "2a", 0, 0, 0], ["Ru", "2d", 0.5, 0, 0.5], ["O", "4e", 0.191, 0.0223, 0.2695], ["O", "4e", 0.272, 0.6929, 0.0412], ["O", "4e", 0.3543, 0.2301, 0.0444]], "relaxed_in": "r²SCAN", "starting_structure": "a calculated one from the Open Quantum Materials Database"}, "values": {"conductivity_W_per_m_K": 3.1, "conductivity_by_axis_W_per_m_K": {"a": 2.8, "b": 2.9, "c": 3.2}, "principal_conductivities_W_per_m_K": [2.8, 2.9, 3.4], "isotopically_pure_conductivity_W_per_m_K": 3.1, "conductivity_in_100_nm_grains_W_per_m_K": 2.3, "conductivity_by_axis_within_one_100_nm_grain_W_per_m_K": {"a": 2.2, "b": 2.2, "c": 2.4}, "frequency_below_which_heat_is_carried_in_100_nm_grains_cm-1": {"50%": 66, "90%": 174}, "percent_of_heat_by_the_lowest_three_branches_in_100_nm_grains": 57, "lattice_thermal_diffusivity_mm2_per_s": 1.2, "isochoric_heat_capacity_MJ_per_m3_K": 2.45, "heat_carriers": {"median_free_path_nm": 25, "median_speed_km_per_s": 2.7, "median_lifetime_ps": 7.9, "percent_of_heat_capacity_that_carries_half_the_heat": 0.51}, "frequency_below_which_heat_is_carried_cm-1": {"50%": 56, "90%": 153}, "percent_of_heat_by_frequency_cm-1": {"0 to 50": 42, "50 to 75": 26, "75 to 100": 8, "100 to 125": 5, "125 to 150": 8, "150 to 175": 4, "175 to 200": 2, "200 to 225": 1, "over 225": 4}, "percent_of_heat_by_branch": {"1": 20, "2": 21, "3": 27, "4": 2, "5": 3, "6": 1, "7 to 60": 26}, "modes_that_carry_the_most_heat": [{"branch": 3, "at": "q = (1/9, 0, 0)", "equivalent_wavevectors": 2, "frequency_cm-1": 44, "speed_km_per_s": 5.4, "lifetime_ps": 24, "percent_of_heat": 4.3}, {"branch": 3, "at": "q = (0, 0, 1/5)", "equivalent_wavevectors": 2, "frequency_cm-1": 50, "speed_km_per_s": 6.0, "lifetime_ps": 18, "percent_of_heat": 4.0}, {"branch": 3, "at": "q = (1/9, 0, −1/5)", "equivalent_wavevectors": 2, "frequency_cm-1": 42, "speed_km_per_s": 5.6, "lifetime_ps": 21, "percent_of_heat": 3.9}, {"branch": 3, "at": "q = (1/9, 1/7, −1/5)", "equivalent_wavevectors": 4, "frequency_cm-1": 63, "speed_km_per_s": 5.3, "lifetime_ps": 11, "percent_of_heat": 3.5}, {"branch": 3, "at": "q = (0, 1/7, 0)", "equivalent_wavevectors": 2, "frequency_cm-1": 46, "speed_km_per_s": 5.3, "lifetime_ps": 15, "percent_of_heat": 3.1}, {"branch": 3, "at": "q = (0, 1/7, 1/5)", "equivalent_wavevectors": 4, "frequency_cm-1": 66, "speed_km_per_s": 5.4, "lifetime_ps": 9.5, "percent_of_heat": 3.1}, {"branch": 3, "at": "q = (1/9, 1/7, 0)", "equivalent_wavevectors": 4, "frequency_cm-1": 66, "speed_km_per_s": 5.4, "lifetime_ps": 7.6, "percent_of_heat": 2.5}, {"branch": 2, "at": "q = (0, 1/7, 0)", "equivalent_wavevectors": 2, "frequency_cm-1": 27, "speed_km_per_s": 3.3, "lifetime_ps": 25, "percent_of_heat": 1.9}], "heat_capacity_weighted_anharmonic_linewidth_percent_of_frequency": 2.8, "cubic_forces_at_classical_thermal_displacements_percent_of_harmonic": 16, "four_phonon_percent_of_heat_carrying_phonons_scattering": 7, "tunnelling_percent_of_conductivity": 13}, "ground_state": {"method": "r²SCAN", "program": "dft", "energy_above_hull_meV_per_atom": 0, "magnetic_order": "antiferromagnetic"}, "notes_on_the_results": {"notes": ["The direction of the lowest principal value lies 3° from a.", "The conductivity would be 7% higher without four-phonon scattering, and unchanged in the relaxation-time approximation.", "Our own correction for the longest sound waves, which phono3py's mesh samples poorly, gives 16% of the conductivity.", "The grains' walls are taken to scatter every phonon. The conductivity in grains includes 0.39 W/(m K) of tunnelling, which was calculated again with the walls' scattering added to the modes' widths. The values by axis within one grain include tunnelling.", "Tunnelling isn't calculated again for the mean values without four-phonon scattering and with one isotope of each element, but is held at 0.39 W/(m K).", "By the fitted force constants, the lowest optical mode at Γ is 81 cm⁻¹, with 45% of its kinetic energy on Sr, 35% on Eu and 11% on O; and the lowest mode of the waves that double the cell, at q = (1/2, 0, 0), is 51 cm⁻¹, with 45% of its kinetic energy on Sr, 29% on Eu and 26% on O (14% on O1). A mode can be low because its atoms are heavy, so these shares needn't show which atom is held most loosely.", "A separate calculation of its harmonic spectrum, by frozen waves, found no imaginary mode at its own wavevectors.", "The remaining notes are on the crystal's structure and ground state.", "Its Eu has a moment of about 6 μB, which marks it as trivalent, or nearly so. The real trivalent ion has no moment in its ground state, since its orbital moment, which is left out here, cancels its spin. r²SCAN also puts its one empty majority-spin 4f level at or just above the Fermi level, which closes any real gap or makes it far too narrow.", "The ground state leaves out spin–orbit coupling, which is strong on Ru, and can change or remove the moments, and with them the order and any gap."]}, "run_times": {"this_property": ["Drawing of randomly displaced supercells: 2 s on 4 vCPUs (AMD EPYC).", "r²SCAN single point, 74 runs (spin-polarised): from 80 s (60 atoms, 3×3×3 k-mesh) to 9.8 min (80 atoms, 18 k-points) on 16 vCPUs, summing to 4.4 h.", "PBEsol+U single point, 4 runs (20 atoms, spin-polarised): from 9 s (24 k-points, light settings) to 47 s (36 k-points) on 4 vCPUs (AMD EPYC), summing to 1.7 min.", "PBEsol+U single point (20 atoms, 150 k-points, spin-polarised): 33 s on 16 vCPUs (AMD EPYC).", "PBEsol+U search for the lowest filling of the orbitals, 2 runs (20 atoms, 8 k-points, spin-polarised, light settings): 9 s to 3.1 min each on 4 vCPUs (AMD EPYC).", "PBEsol+U relaxation (20 atoms, 36 k-points, spin-polarised, 5 steps): 81 s on 16 vCPUs (Intel Xeon).", "PBEsol+U single point with band energies, 2 runs (20 atoms, 150 k-points, spin-polarised): 23 s (bands at 29 k-points) and 37 s (bands at 147 k-points) on 16 vCPUs (AMD EPYC).", "PBEsol+U DFPT permittivity and Born charges with their ground state (20 atoms, 90 k-points, further k-points of its own for the field's response, spin-polarised): 5.9 min on 16 vCPUs (AMD EPYC).", "phono3py and FourPhonon, phonon Boltzmann transport with three-phonon scattering and randomly sampled four-phonon processes, after a fit of force constants to given forces (20 atoms, 315 three-phonon q-points): 6.6 min on 16 vCPUs (AMD EPYC).", "Together these used 75 vCPU-hours."]}}